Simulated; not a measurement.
{"formula": "Fr3TiF6", "space_group": "Immm", "property": "band gap", "method": {"name": "HSE06, without phonons or spin–orbit coupling, but for the values that name the coupling", "program": "dft", "known_error": "In our tests on 44 magnetic insulators of 3d metals, HSE06 missed the measured gap, mostly an edge of absorption, by 0.7 eV on average, and was usually too wide."}, "notes": ["The least direct gap is taken within one spin.", "Excitations within a partly filled d shell can absorb light far below this gap.", "That is with the moments along c, and is only an estimate, since a magnet's band edges may be other states in the two methods.", "Coordinates of k are in the reciprocal axes of the conventional cell.", "The remaining notes are on the crystal's structure and ground state.", "Nearly all the compounds of Fr from which the hull is built are copies of like elements' compounds, so a missing competing phase is likelier than usual.", "r²SCAN+U can choose the wrong magnetic order, or give one to a crystal that really has none.", "A U can give moments to a compound with one d electron that really has none, as it does the metal SrVO₃, and VO₂, whose ions really pair.", "With a U, an order of the d orbitals can distort a crystal far more than it really does."], "caution": "The crystal's structure or ground state is in some doubt; see the notes after the results.", "values": {"band_gap_eV": 2.62, "gap_type": "indirect", "valence_top_at": "zone-boundary point k = (0, 0, 1)", "conduction_bottom_at": "Γ", "least_direct_gap_eV": 2.67, "least_direct_gap_at": "Γ", "band_gap_with_spin_orbit_eV": 2.63, "sizes_of_the_largest_moments_within_atomic_spheres_μB": {"Ti": 0.72}}, "structure": {"cell": {"a": 6.756, "b": 6.947, "c": 9.762}, "sites": [["Fr", "2a", 0, 0, 0], ["Fr", "4j", 0.5, 0, 0.2534], ["Ti", "2c", 0.5, 0.5, 0], ["F", "4i", 0, 0, 0.2942], ["F", "8n", 0.298, 0.2954, 0]], "relaxed_in": "r²SCAN+U (U = 1.4 eV on Ti)", "starting_structure": "a guess, made by putting other elements into another crystal's structure, with its cell estimated from like compounds, by learned potentials and a fit to DFT's volumes"}, "ground_state": {"method": "r²SCAN+U", "program": "dft", "energy_above_hull_meV_per_atom": 0, "band_gap_eV": 1.84, "band_gap_with_spin_orbit_eV": 1.85, "magnetic_order": "ferromagnetic", "kind_of_order_is_decided_in_this_method": false}, "notes_on_the_results": {"notes": ["Both edges belong to the majority spin.", "The gap with spin–orbit coupling is HSE06's, plus the 0.01 eV that the coupling adds to the gap in r²SCAN+U on this structure.", "The remaining notes are on the crystal's structure and ground state.", "The crystal's relaxation began in space group Fm-3m with 10 atoms in the primitive cell, and didn't keep that symmetry.", "The magnetic order is undecided, since the lowest states are too close to rank with confidence."]}, "run_times": {"this_property": ["HSE06 single point with band energies (10 atoms, 3×3×3 k-mesh, bands at 5 k-points, spin-polarised): 46 s on 16 vCPUs (Intel Xeon)."]}}